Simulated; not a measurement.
{"material": "amorphous BNbO₄ on Ge", "family": "amorphous insulators on silicon, germanium and other cubic channels", "design": {"channel": "Ge", "host": "B", "guest": "Nb", "share": 0.5, "nitrogen": 0}, "what": "one periodic stack of amorphous BNbO₄ and Ge(001), with two interfaces", "formula": "Nb23B23Ge88O108", "method": "A stack is periodic, with two abrupt interfaces on Ge(001), and has no native oxide, interlayer, hydrogen or fixed charge. The insulator has just enough extra anions to take the electrons of the faces' cut bonds. The insulator was melted and quenched between the faces by the learned potential PET-MAD, with every mass set to 25 u, under restraints that keep the channel whole, its back bonds free of anions, the anions apart and the film unpolarised. Then r²SCAN relaxed it for up to about eight steps at one k-point, with the channel's inner planes held, and lined up the two sides by the potentials at their atoms. The insulator's edges are medians over 6 cells of the glass alone, which PET-MAD quenched and r²SCAN relaxed. They are from PBE0 with 1/ε∞ of exact exchange, in one snapshot of PET-MAD's zero-point and 300 K vibrations. The channel's edges are HSE06's at r²SCAN's lattice, with the valence edge raised as spin–orbit coupling raises r²SCAN's. The code is our DFT code, but for the channel's lattice and spin–orbit shift and the glass's ε∞, which are VASP's.", "check_against_measurements": {"summary": "This method failed its check, against internal photoemission from one group on 12 channels and photoemission from seven groups on silicon. Between channels, a change in the insulator's conduction edge over the channel's valence edge was 0.68 eV off (root mean square), where 0.5 was allowed and predicting no change gives 0.70. A change of insulator was 0.69 eV off for electrons, against 0.64, and 0.87 for holes, against 0.92. Without silica, both were about twice as far off as predicting no change. Against internal photoemission, the conduction edges of insulators other than silica lay 0.5 eV too low on silicon, on average, and 0.5 eV too high on germanium. Barriers for holes were 0.7 eV too high on average, and Al₂O₃'s and HfO₂'s on silicon 0.9 to 2.3 eV too high. Nine of the alloy channels weren't compared, SiGe among them. The channel's gap, which the barrier for electrons subtracts, is unchecked, as are the density, the permittivity and the bonds.", "properties": {}}, "caveats": ["The potential feels no long-range field, and it sets where the ions near the interface end up, and so the interface's dipole. Melting eight pairs again in r²SCAN moved their mean barriers by up to 0.7 eV, and the standard errors leave that out.", "A stack has a gap if r²SCAN gives it over 0.3 eV at its one k-point. The others are averaged in, and the mean is unsound if they are the majority.", "By our own rule, a cell is partly crystallised if its cations' strongest Bragg peak is over half a perfect crystal's. Glassy ones have 0.15 to 0.4 of it, and some lie between.", "The hybrid's gaps of these glasses can miss those of real films by about 2 eV either way. Silica's is 9.9 eV against a measured 8.9 (Afanas'ev and Stesmans, 2000)."], "this_stack": {"electron_barrier_ev": 0.635, "hole_barrier_ev": 4.761, "r2scan_gap_at_one_k_point_ev": 0.076}, "mean_of_all_stacks": {"electron_barrier_ev": 1.481, "hole_barrier_ev": 3.916, "percent_with_a_gap": 90.0}, "partly_crystallised": false, "strongest_bragg_peak_of_the_cations": 0.203, "mean_atom_of_the_channel_faces": {"bonds_to_insulator_anions": 2.125, "bonds_to_insulator_cations": 0.0, "bonds_along_the_face": 0.0, "share_with_under_four_bonds": 0.062}, "largest_force_left_ev_angstrom": 0.149, "quench_ps": 14.7, "structure_from_learned_potential": {"lattice_angstrom": [[11.361, 0.0, 0.0], [0.0, 11.361, 0.0], [0.0, 0.0, 34.913]], "sites_fractional": [["Ge", 0.9605, 0.9561, 0.3998], ["Ge", 0.2722, 0.2748, 0.3998], ["Ge", 0.9411, 0.4531, 0.4084], ["Ge", 0.2412, 0.7216, 0.411], ["Ge", 0.5492, 0.0332, 0.4078], ["Ge", 0.7448, 0.2445, 0.3975], ["Ge", 0.5022, 0.4835, 0.4119], ["Ge", 0.7009, 0.7396, 0.4122], ["Ge", 0.1119, 0.378, 0.3665], ["Ge", 0.386, 0.124, 0.3674], ["Ge", 0.1311, 0.8627, 0.3693], ["Ge", 0.3798, 0.6125, 0.3692], ["Ge", 0.6162, 0.3757, 0.3635], ["Ge", 0.877, 0.1189, 0.3624], ["Ge", 0.6236, 0.8774, 0.3647], ["Ge", 0.8558, 0.6254, 0.3727], ["Ge", 0.0019, 0.2483, 0.3246], ["Ge", 0.252, 0.9978, 0.3285], ["Ge", 0.9952, 0.7421, 0.3288], ["Ge", 0.2454, 0.5008, 0.3268], ["Ge", 0.4986, 0.2472, 0.3242], ["Ge", 0.7485, 0.9959, 0.3237], ["Ge", 0.4944, 0.7479, 0.3269], ["Ge", 0.7469, 0.5024, 0.3265], ["Ge", 0.125, 0.125, 0.2847], ["Ge", 0.375, 0.375, 0.2847], ["Ge", 0.125, 0.625, 0.2847], ["Ge", 0.375, 0.875, 0.2847], ["Ge", 0.625, 0.125, 0.2847], ["Ge", 0.875, 0.375, 0.2847], ["Ge", 0.625, 0.625, 0.2847], ["Ge", 0.875, 0.875, 0.2847], ["Ge", 0.0, 0.0, 0.2441], ["Ge", 0.25, 0.25, 0.2441], ["Ge", 0.0, 0.5, 0.2441], ["Ge", 0.25, 0.75, 0.2441], ["Ge", 0.5, 0.0, 0.2441], ["Ge", 0.75, 0.25, 0.2441], ["Ge", 0.5, 0.5, 0.2441], ["Ge", 0.75, 0.75, 0.2441], ["Ge", 0.125, 0.375, 0.2034], ["Ge", 0.375, 0.125, 0.2034], ["Ge", 0.125, 0.875, 0.2034], ["Ge", 0.375, 0.625, 0.2034], ["Ge", 0.625, 0.375, 0.2034], ["Ge", 0.875, 0.125, 0.2034], ["Ge", 0.625, 0.875, 0.2034], ["Ge", 0.875, 0.625, 0.2034], ["Ge", 0.0, 0.25, 0.1627], ["Ge", 0.25, 0.0, 0.1627], ["Ge", 0.0, 0.75, 0.1627], ["Ge", 0.25, 0.5, 0.1627], ["Ge", 0.5, 0.25, 0.1627], ["Ge", 0.75, 0.0, 0.1627], ["Ge", 0.5, 0.75, 0.1627], ["Ge", 0.75, 0.5, 0.1627], ["Ge", 0.125, 0.125, 0.122], ["Ge", 0.375, 0.375, 0.122], ["Ge", 0.125, 0.625, 0.122], ["Ge", 0.375, 0.875, 0.122], ["Ge", 0.625, 0.125, 0.122], ["Ge", 0.875, 0.375, 0.122], ["Ge", 0.625, 0.625, 0.122], ["Ge", 0.875, 0.875, 0.122], ["Ge", 0.0031, 0.0012, 0.0829], ["Ge", 0.2543, 0.2503, 0.0792], ["Ge", 0.0019, 0.5011, 0.0789], ["Ge", 0.2432, 0.7551, 0.0806], ["Ge", 0.4997, 0.9976, 0.0817], ["Ge", 0.7501, 0.2556, 0.0814], ["Ge", 0.5012, 0.4997, 0.0801], ["Ge", 0.7456, 0.7503, 0.0811], ["Ge", 0.1279, 0.3729, 0.037], ["Ge", 0.3893, 0.1256, 0.0396], ["Ge", 0.135, 0.8981, 0.0393], ["Ge", 0.3754, 0.6323, 0.0429], ["Ge", 0.6288, 0.3763, 0.0385], ["Ge", 0.8828, 0.1314, 0.0448], ["Ge", 0.6157, 0.8699, 0.04], ["Ge", 0.8798, 0.6397, 0.0402], ["Ge", 0.0281, 0.2142, 0.9996], ["Ge", 0.2705, 0.0156, 0.9925], ["Ge", 0.9679, 0.8103, 0.0039], ["Ge", 0.271, 0.4986, 0.0012], ["Ge", 0.5539, 0.2076, 0.9993], ["Ge", 0.7541, 0.0024, 0.0098], ["Ge", 0.4614, 0.7749, 0.9972], ["Ge", 0.7612, 0.5064, 0.0007], ["Nb", 0.4286, 0.53, 0.5768], ["O", 0.221, 0.5919, 0.9638], ["O", 0.8229, 0.022, 0.8228], ["O", 0.6938, 0.4256, 0.7293], ["O", 0.1729, 0.5183, 0.4873], ["O", 0.2142, 0.7222, 0.7678], ["Nb", 0.8068, 0.0872, 0.7664], ["O", 0.5472, 0.2912, 0.6981], ["O", 0.8027, 0.5359, 0.6719], ["B", 0.5922, 0.6664, 0.7843], ["O", 0.2061, 0.1704, 0.4331], ["O", 0.1749, 0.1487, 0.9015], ["O", 0.7291, 0.925, 0.6792], ["O", 0.6015, 0.0075, 0.8729], ["O", 0.6457, 0.1362, 0.7967], ["O", 0.814, 0.2645, 0.6761], ["B", 0.1966, 0.5992, 0.7665], ["Nb", 0.2598, 0.675, 0.6405], ["O", 0.6097, 0.2808, 0.8617], ["O", 0.1969, 0.9983, 0.5468], ["Nb", 0.2809, 0.9296, 0.5868], ["Nb", 0.8807, 0.5064, 0.8823], ["O", 0.98, 0.4197, 0.7221], ["O", 0.3958, 0.0497, 0.7023], ["O", 0.2141, 0.5643, 0.886], ["O", 0.3522, 0.8753, 0.9834], ["O", 0.4921, 0.2528, 0.955], ["O", 0.7818, 0.707, 0.7225], ["O", 0.1424, 0.1954, 0.556], ["Nb", 0.9024, 0.4083, 0.6803], ["Nb", 0.1664, 0.4664, 0.849], ["O", 0.9602, 0.8736, 0.5793], ["O", 0.2294, 0.5246, 0.6651], ["B", 0.1777, 0.3082, 0.5634], ["Nb", 0.614, 0.4446, 0.84], ["O", 0.3661, 0.379, 0.4204], ["B", 0.4353, 0.8955, 0.8173], ["B", 0.2589, 0.1639, 0.9293], ["O", 0.0009, 0.8433, 0.7368], ["O", 0.1477, 0.3149, 0.4769], ["O", 0.4367, 0.8831, 0.5689], ["O", 0.5062, 0.7031, 0.9538], ["O", 0.8484, 0.3755, 0.9151], ["O", 0.0026, 0.5265, 0.8467], ["O", 0.2313, 0.1831, 0.7244], ["O", 0.6479, 0.7, 0.6601], ["B", 0.097, 0.3223, 0.6293], ["O", 0.7543, 0.9137, 0.7584], ["O", 0.4429, 0.0096, 0.8055], ["O", 0.6208, 0.1057, 0.6551], ["Nb", 0.9795, 0.0399, 0.8287], ["O", 0.4551, 0.4942, 0.5247], ["O", 0.551, 0.8698, 0.5114], ["O", 0.6157, 0.6093, 0.4086], ["O", 0.3504, 0.2419, 0.6536], ["O", 0.2875, 0.0344, 0.6249], ["O", 0.402, 0.6197, 0.4716], ["O", 0.8538, 0.9042, 0.9847], ["O", 0.2971, 0.3592, 0.8387], ["O", 0.036, 0.7556, 0.9622], ["Nb", 0.4424, 0.3757, 0.6708], ["O", 0.222, 0.3846, 0.5366], ["O", 0.5206, 0.961, 0.4522], ["O", 0.9731, 0.2536, 0.9529], ["O", 0.6672, 0.1119, 0.725], ["Nb", 0.1146, 0.6559, 0.9282], ["B", 0.1008, 0.5467, 0.4567], ["O", 0.2014, 0.804, 0.6074], ["O", 0.1704, 0.3494, 0.5995], ["B", 0.1671, 0.1993, 0.4682], ["O", 0.5389, 0.6496, 0.5839], ["Nb", 0.6663, 0.5726, 0.7048], ["Nb", 0.7781, 0.1058, 0.6727], ["O", 0.5748, 0.626, 0.7478], ["O", 0.0046, 0.1564, 0.8651], ["O", 0.7094, 0.841, 0.5982], ["Nb", 0.5766, 0.7713, 0.6222], ["Nb", 0.1547, 0.8724, 0.721], ["B", 0.3516, 0.7238, 0.4814], ["O", 0.1465, 0.1077, 0.4931], ["O", 0.9942, 0.4919, 0.4546], ["O", 0.663, 0.1048, 0.9829], ["O", 0.1304, 0.6228, 0.428], ["O", 0.2893, 0.2785, 0.9389], ["B", 0.1594, 0.1039, 0.5314], ["B", 0.5787, 0.8745, 0.4722], ["Nb", 0.5455, 0.9949, 0.6904], ["Nb", 0.8627, 0.8905, 0.6161], ["O", 0.4567, 0.4158, 0.6136], ["O", 0.2112, 0.7581, 0.6859], ["B", 0.0947, 0.2175, 0.8833], ["O", 0.8636, 0.0553, 0.6287], ["O", 0.2253, 0.7707, 0.8349], ["Nb", 0.2393, 0.1355, 0.6728], ["B", 0.4542, 0.8413, 0.5313], ["O", 0.0997, 0.3351, 0.8776], ["B", 0.3887, 0.315, 0.9575], ["O", 0.7856, 0.6331, 0.8913], ["O", 0.2558, 0.1795, 0.8051], ["O", 0.192, 0.5373, 0.7991], ["O", 0.4611, 0.2023, 0.7594], ["O", 0.3357, 0.4196, 0.7108], ["Nb", 0.8491, 0.8447, 0.7096], ["O", 0.8595, 0.395, 0.9839], ["B", 0.2479, 0.4986, 0.7034], ["O", 0.3653, 0.7709, 0.5179], ["Nb", 0.3316, 0.1094, 0.762], ["O", 0.7939, 0.2498, 0.7624], ["Nb", 0.5577, 0.136, 0.8418], ["O", 0.4015, 0.1857, 0.8531], ["O", 0.1079, 0.7778, 0.8897], ["O", 0.5605, 0.89, 0.7343], ["O", 0.3817, 0.8135, 0.7936], ["B", 0.464, 0.5251, 0.4866], ["O", 0.3869, 0.4122, 0.9808], ["O", 0.6533, 0.1426, 0.4237], ["O", 0.5028, 0.9009, 0.6487], ["O", 0.1443, 0.9909, 0.6855], ["O", 0.2393, 0.959, 0.7572], ["O", 0.5644, 0.529, 0.8892], ["O", 0.4776, 0.8529, 0.8514], ["O", 0.628, 0.7811, 0.7894], ["O", 0.8617, 0.87, 0.4222], ["Nb", 0.6241, 0.6521, 0.9186], ["B", 0.3175, 0.2438, 0.8325], ["Nb", 0.6262, 0.2788, 0.7498], ["O", 0.1294, 0.1046, 0.9878], ["O", 0.537, 0.5152, 0.6774], ["O", 0.1134, 0.2228, 0.6514], ["O", 0.1861, 0.5541, 0.7308], ["O", 0.0612, 0.8979, 0.8364], ["B", 0.1308, 0.8142, 0.8538], ["O", 0.7062, 0.5825, 0.9605], ["O", 0.9965, 0.55, 0.9235], ["O", 0.2846, 0.5903, 0.5892], ["B", 0.1803, 0.4049, 0.5002], ["O", 0.5299, 0.4614, 0.4624], ["O", 0.5832, 0.5939, 0.8152], ["B", 0.6443, 0.8603, 0.7605], ["O", 0.2893, 0.7861, 0.4551], ["O", 0.3091, 0.0671, 0.9455], ["B", 0.5691, 0.889, 0.874], ["O", 0.0079, 0.3969, 0.6371], ["O", 0.6248, 0.8095, 0.8967], ["O", 0.9817, 0.0965, 0.7796], ["O", 0.6559, 0.7935, 0.4586], ["B", 0.2732, 0.7715, 0.7994], ["O", 0.5737, 0.3696, 0.7927], ["O", 0.9249, 0.8128, 0.6608], ["O", 0.7725, 0.4479, 0.8413], ["O", 0.8454, 0.3363, 0.4239], ["O", 0.4117, 0.6988, 0.644], ["B", 0.8921, 0.3421, 0.9502], ["O", 0.8791, 0.0465, 0.7155]]}, "structure_after_r2scan": {"lattice_angstrom": [[11.361, 0.0, 0.0], [0.0, 11.361, 0.0], [0.0, 0.0, 34.913]], "sites_fractional": [["Ge", 0.9593, 0.9535, 0.398], ["Ge", 0.2783, 0.2804, 0.401], ["Ge", 0.9458, 0.4516, 0.4076], ["Ge", 0.2403, 0.7243, 0.4105], ["Ge", 0.5517, 0.0344, 0.407], ["Ge", 0.7476, 0.2443, 0.3964], ["Ge", 0.5106, 0.4951, 0.4098], ["Ge", 0.7138, 0.746, 0.4097], ["Ge", 0.1144, 0.3745, 0.3674], ["Ge", 0.3861, 0.1261, 0.3685], ["Ge", 0.1318, 0.8631, 0.3686], ["Ge", 0.3794, 0.6167, 0.3696], ["Ge", 0.6189, 0.3763, 0.3635], ["Ge", 0.8777, 0.1179, 0.3614], ["Ge", 0.6247, 0.8789, 0.364], ["Ge", 0.8595, 0.6222, 0.3723], ["Ge", 0.0032, 0.2488, 0.3242], ["Ge", 0.2535, 0.9999, 0.3281], ["Ge", 0.9945, 0.7413, 0.3281], ["Ge", 0.2459, 0.5009, 0.3271], ["Ge", 0.499, 0.2478, 0.3242], ["Ge", 0.7484, 0.9959, 0.3228], ["Ge", 0.4942, 0.7491, 0.3266], ["Ge", 0.7487, 0.5021, 0.3257], ["Ge", 0.125, 0.125, 0.2847], ["Ge", 0.375, 0.375, 0.2847], ["Ge", 0.125, 0.625, 0.2847], ["Ge", 0.375, 0.875, 0.2847], ["Ge", 0.625, 0.125, 0.2847], ["Ge", 0.875, 0.375, 0.2847], ["Ge", 0.625, 0.625, 0.2847], ["Ge", 0.875, 0.875, 0.2847], ["Ge", 0.0, 0.0, 0.2441], ["Ge", 0.25, 0.25, 0.2441], ["Ge", 0.0, 0.5, 0.2441], ["Ge", 0.25, 0.75, 0.2441], ["Ge", 0.5, 0.0, 0.2441], ["Ge", 0.75, 0.25, 0.2441], ["Ge", 0.5, 0.5, 0.2441], ["Ge", 0.75, 0.75, 0.2441], ["Ge", 0.125, 0.375, 0.2034], ["Ge", 0.375, 0.125, 0.2034], ["Ge", 0.125, 0.875, 0.2034], ["Ge", 0.375, 0.625, 0.2034], ["Ge", 0.625, 0.375, 0.2034], ["Ge", 0.875, 0.125, 0.2034], ["Ge", 0.625, 0.875, 0.2034], ["Ge", 0.875, 0.625, 0.2034], ["Ge", 0.0, 0.25, 0.1627], ["Ge", 0.25, 0.0, 0.1627], ["Ge", 0.0, 0.75, 0.1627], ["Ge", 0.25, 0.5, 0.1627], ["Ge", 0.5, 0.25, 0.1627], ["Ge", 0.75, 0.0, 0.1627], ["Ge", 0.5, 0.75, 0.1627], ["Ge", 0.75, 0.5, 0.1627], ["Ge", 0.125, 0.125, 0.122], ["Ge", 0.375, 0.375, 0.122], ["Ge", 0.125, 0.625, 0.122], ["Ge", 0.375, 0.875, 0.122], ["Ge", 0.625, 0.125, 0.122], ["Ge", 0.875, 0.375, 0.122], ["Ge", 0.625, 0.625, 0.122], ["Ge", 0.875, 0.875, 0.122], ["Ge", 0.0028, 0.0021, 0.0828], ["Ge", 0.2534, 0.2512, 0.0792], ["Ge", 0.0009, 0.5024, 0.0793], ["Ge", 0.2439, 0.7538, 0.0806], ["Ge", 0.4985, 0.9975, 0.0818], ["Ge", 0.7487, 0.257, 0.0816], ["Ge", 0.5012, 0.4986, 0.0804], ["Ge", 0.745, 0.7504, 0.0814], ["Ge", 0.1239, 0.3738, 0.0369], ["Ge", 0.3847, 0.1224, 0.0392], ["Ge", 0.132, 0.894, 0.039], ["Ge", 0.3752, 0.6298, 0.0422], ["Ge", 0.6256, 0.3748, 0.0374], ["Ge", 0.8794, 0.1315, 0.0448], ["Ge", 0.6147, 0.8694, 0.04], ["Ge", 0.8777, 0.6399, 0.0399], ["Ge", 0.0232, 0.2165, 0.0005], ["Ge", 0.2634, 0.01, 0.9938], ["Ge", 0.9642, 0.8097, 0.004], ["Ge", 0.2676, 0.4965, 0.0018], ["Ge", 0.5496, 0.2041, 0.9995], ["Ge", 0.7517, 0.0022, 0.0098], ["Ge", 0.4609, 0.774, 0.9976], ["Ge", 0.7589, 0.5068, 0.0017], ["Nb", 0.4303, 0.5279, 0.5751], ["O", 0.2218, 0.5907, 0.963], ["O", 0.8308, 0.025, 0.8213], ["O", 0.7168, 0.4184, 0.722], ["O", 0.1649, 0.536, 0.4912], ["O", 0.2167, 0.717, 0.7663], ["Nb", 0.8129, 0.0846, 0.7649], ["O", 0.5433, 0.2937, 0.6991], ["O", 0.8322, 0.5451, 0.6769], ["B", 0.5975, 0.6578, 0.7805], ["O", 0.2224, 0.1839, 0.4385], ["O", 0.1605, 0.1523, 0.9018], ["O", 0.7367, 0.9265, 0.6763], ["O", 0.6014, 0.007, 0.8692], ["O", 0.6514, 0.1351, 0.7941], ["O", 0.8375, 0.2576, 0.6784], ["B", 0.1994, 0.5935, 0.7658], ["Nb", 0.2716, 0.6727, 0.6405], ["O", 0.596, 0.2814, 0.8551], ["O", 0.214, 0.0105, 0.5514], ["Nb", 0.3, 0.9299, 0.588], ["Nb", 0.8844, 0.5096, 0.8834], ["O", 0.962, 0.4383, 0.7431], ["O", 0.4046, 0.0523, 0.701], ["O", 0.2153, 0.568, 0.8837], ["O", 0.3507, 0.8713, 0.9831], ["O", 0.4814, 0.2447, 0.9553], ["O", 0.7806, 0.7147, 0.7212], ["O", 0.1629, 0.2067, 0.5645], ["Nb", 0.9006, 0.4095, 0.6993], ["Nb", 0.1604, 0.4676, 0.8491], ["O", 0.9731, 0.8692, 0.5787], ["O", 0.2761, 0.5149, 0.6672], ["B", 0.1567, 0.3254, 0.5702], ["Nb", 0.6153, 0.4453, 0.84], ["O", 0.3675, 0.3934, 0.4176], ["B", 0.4442, 0.8842, 0.8155], ["B", 0.2431, 0.1588, 0.9311], ["O", 0.0054, 0.8432, 0.7362], ["O", 0.1671, 0.333, 0.4812], ["O", 0.4538, 0.8776, 0.569], ["O", 0.5067, 0.7042, 0.9526], ["O", 0.8451, 0.3814, 0.9162], ["O", 0.0005, 0.5277, 0.8447], ["O", 0.2328, 0.1769, 0.7234], ["O", 0.6582, 0.6967, 0.6561], ["B", 0.087, 0.3201, 0.6391], ["O", 0.7559, 0.9145, 0.7574], ["O", 0.4516, 0.9989, 0.8036], ["O", 0.6308, 0.1127, 0.6533], ["Nb", 0.9864, 0.0518, 0.828], ["O", 0.4455, 0.4911, 0.5227], ["O", 0.5612, 0.8667, 0.5101], ["O", 0.6278, 0.6124, 0.4073], ["O", 0.3458, 0.253, 0.6554], ["O", 0.3123, 0.0349, 0.6263], ["O", 0.4034, 0.6274, 0.4716], ["O", 0.852, 0.9041, 0.9843], ["O", 0.2775, 0.343, 0.8386], ["O", 0.0359, 0.7578, 0.9617], ["Nb", 0.4404, 0.385, 0.6711], ["O", 0.1939, 0.409, 0.5445], ["O", 0.5257, 0.9614, 0.4518], ["O", 0.9677, 0.2538, 0.9531], ["O", 0.6728, 0.1082, 0.7225], ["Nb", 0.1202, 0.6633, 0.9286], ["B", 0.101, 0.5513, 0.4574], ["O", 0.2164, 0.8089, 0.6089], ["O", 0.1135, 0.3674, 0.6041], ["B", 0.1873, 0.2174, 0.4734], ["O", 0.5417, 0.6465, 0.5829], ["Nb", 0.6804, 0.5727, 0.7005], ["Nb", 0.7886, 0.1075, 0.6702], ["O", 0.5863, 0.6123, 0.7443], ["O", 0.0002, 0.1782, 0.8615], ["O", 0.7202, 0.8382, 0.5949], ["Nb", 0.5867, 0.7727, 0.6185], ["Nb", 0.16, 0.8634, 0.7201], ["B", 0.3515, 0.7312, 0.4809], ["O", 0.1703, 0.129, 0.4999], ["O", 0.9993, 0.4884, 0.4542], ["O", 0.66, 0.1037, 0.9824], ["O", 0.133, 0.6223, 0.4278], ["O", 0.2764, 0.271, 0.9422], ["B", 0.1802, 0.1208, 0.538], ["B", 0.5869, 0.8743, 0.4704], ["Nb", 0.5544, 0.999, 0.688], ["Nb", 0.8725, 0.8894, 0.6142], ["O", 0.4524, 0.4129, 0.6113], ["O", 0.2093, 0.7444, 0.6859], ["B", 0.0856, 0.2303, 0.8851], ["O", 0.8734, 0.0541, 0.6262], ["O", 0.2248, 0.7761, 0.8324], ["Nb", 0.2455, 0.1299, 0.6708], ["B", 0.4647, 0.8415, 0.5301], ["O", 0.0921, 0.3488, 0.8837], ["B", 0.3789, 0.3074, 0.9591], ["O", 0.7879, 0.6347, 0.8904], ["O", 0.2481, 0.163, 0.8037], ["O", 0.1979, 0.5349, 0.7989], ["O", 0.4625, 0.1976, 0.7618], ["O", 0.3563, 0.4205, 0.7185], ["Nb", 0.8553, 0.8481, 0.7077], ["O", 0.8612, 0.3995, 0.9845], ["B", 0.2694, 0.4946, 0.7068], ["O", 0.3686, 0.7808, 0.5171], ["Nb", 0.3314, 0.1044, 0.7604], ["O", 0.7994, 0.2465, 0.7597], ["Nb", 0.5513, 0.1285, 0.8369], ["O", 0.3956, 0.1746, 0.8501], ["O", 0.1201, 0.7869, 0.8901], ["O", 0.5665, 0.8882, 0.7302], ["O", 0.3874, 0.8029, 0.7924], ["B", 0.462, 0.5288, 0.4848], ["O", 0.3808, 0.4076, 0.9809], ["O", 0.656, 0.143, 0.423], ["O", 0.5176, 0.9048, 0.6454], ["O", 0.1559, 0.9814, 0.6843], ["O", 0.2505, 0.9501, 0.7551], ["O", 0.568, 0.5302, 0.8877], ["O", 0.489, 0.8424, 0.8492], ["O", 0.6294, 0.7741, 0.7846], ["O", 0.8602, 0.8611, 0.4183], ["Nb", 0.625, 0.6531, 0.919], ["B", 0.3053, 0.2306, 0.8316], ["Nb", 0.6282, 0.2756, 0.7482], ["O", 0.1233, 0.106, 0.9901], ["O", 0.5542, 0.5092, 0.672], ["O", 0.1151, 0.2046, 0.6484], ["O", 0.1904, 0.5467, 0.7299], ["O", 0.0733, 0.9152, 0.8386], ["B", 0.1393, 0.8249, 0.8543], ["O", 0.7061, 0.5815, 0.9596], ["O", 0.9997, 0.5578, 0.9222], ["O", 0.289, 0.5912, 0.5901], ["B", 0.1745, 0.4247, 0.5059], ["O", 0.5315, 0.4693, 0.461], ["O", 0.5844, 0.5902, 0.8123], ["B", 0.6481, 0.8565, 0.7569], ["O", 0.2866, 0.7909, 0.4548], ["O", 0.29, 0.0576, 0.945], ["B", 0.5755, 0.8862, 0.8728], ["O", 0.036, 0.3884, 0.666], ["O", 0.6316, 0.8134, 0.8971], ["O", 0.988, 0.0991, 0.7777], ["O", 0.6644, 0.7956, 0.4566], ["B", 0.2756, 0.7685, 0.7978], ["O", 0.5882, 0.3745, 0.7873], ["O", 0.9314, 0.8131, 0.6598], ["O", 0.7717, 0.4458, 0.8425], ["O", 0.8489, 0.3355, 0.4229], ["O", 0.42, 0.7095, 0.6438], ["B", 0.8903, 0.3451, 0.9509], ["O", 0.8856, 0.0416, 0.7142]]}, "definitions": "The barrier for holes is the channel's valence edge less the insulator's, and that for electrons is the insulator's conduction edge less the channel's. By our own rule, the glass's valence edge passes over one filled level for every 20 anions, which in oxides usually puts it 0.2 to 0.7 eV under the highest, and with nitrogen can put it further. Its conduction edge passes over up to as many empty levels that are spread over fewer than ten atoms.", "run_times": ["r²SCAN and HSE06 on the channel's crystal in our DFT code (8 atoms): 44 s on 16 vCPUs (Intel Xeon).", "melt, quench and vibrations of the glass with PET-MAD, 6 runs (108 atoms): 1,906 to 2,306 s each on 4 vCPUs (AMD EPYC).", "r²SCAN relaxation of the glass in our DFT code, 6 runs (108 atoms): 277 to 721 s each on 16 vCPUs (AMD EPYC, Intel Xeon).", "levels of the glass in our DFT code, once with HSE06 and twice with dielectric-dependent PBE0, 6 runs (108 atoms): 418 to 646 s each on 16 vCPUs (AMD EPYC, Intel Xeon).", "melt and quench of the insulator on the channel with PET-MAD, 10 runs (242 atoms): 735 to 2,216 s each on 16 vCPUs (AMD EPYC, Intel Xeon).", "r²SCAN relaxation of the stack in our DFT code, 10 runs (242 atoms): 326 to 765 s each on 16 vCPUs (Intel Xeon)."]}